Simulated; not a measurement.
{"what": "The least recoil energy that knocks Br off a surface, as in sputtering and in the ion step of plasma atomic layer etching", "surface": "bare Si(100), with buckled dimers (p(2×2)), then modified (added Br: 16 in the cell, or 13.5 per nm²)", "kick": "It's given to the Br atom, along the outward normal.", "series": "Other records change the material, its ending, the modifier, its coverage, the kicked atoms or the angle.", "method": "Born–Oppenheimer molecular dynamics in plane-wave PAW DFT, with r²SCAN in VASP, a cutoff of 400 eV and no dipole correction. It has a shifted 2×2 mesh, Gaussian smearing of 0.08 eV, whose free energy it follows, and the PAW files Br, H and Si.", "search": "The kicked atoms are given one common velocity, and the rest start still, at 0 K. Velocity Verlet moves them on VASP's forces, with no thermostat and a time step that keeps each move under about 0.1 Å. As bonds stretch, the electrons are solved again from spin-polarised starts, and a lower state is taken. A trial near the threshold then goes back to about where that state became the lower. The energy that it still gains is added to the outward motion of the kicked atoms and their ligands. A trial ends once the leading atom has turned back, or has come clear, with whatever it carries, by 2.5 Å more than the covalent radii's sum and at least 4 Å, or by 0.8 Å less once it's over the whole slab and pulled by under 0.2 eV/Å. One that does neither in 1.6 ps or 700 steps, or that nears the slab's next image, counts as not leaving. One that is clear counts as leaving if it has energy to spare. That is its kinetic energy along the normal, less the binding that remains and the numerical drift of the total energy, of which a hot molecule, or one with atoms that weren't kicked, is charged only its rise's share. The binding comes from the slab and the fragment calculated apart, each neutral and as it stands. Kicks are tried until one that takes it off and one that doesn't lie within 6%. That assumes that a stronger kick never does less, which can fail where the atom runs into others or can take them with it. Where that seemed likely, a weaker kick was tried too.", "limits": "This is one site and one direction, and counts only the first flight. What leaves is taken to be neutral, and the electrons stay in their lowest state that was found. Their total spin is free to change, which a real flight may be too quick for, and would then cost more. There are no vibrations, which would spread the threshold, and no spin–orbit coupling, which would lower it for a heavy open-shell atom. It isn't the ion energy at which sputtering begins, since an ion passes on only part of its energy, and that has to be turned outwards.", "check_against_measurements": "Three thresholds in r²SCAN were checked against electron-beam damage. A threshold's largest part is the energy to free an atom, which was checked by 24 elements' cohesive energies, without zero-point or spin–orbit terms. In r²SCAN those are a mean of 0.36 eV (6%) off, and the differences between elements 0.51 eV (25%), of which 94% have the right sign. The three thresholds meet the marks that were set beforehand, but those differences miss theirs, of 20%, so a comparison between elemental solids is rough. Its bonds to other elements weren't checked.", "slab": "Br₁₆H₁₆Si₅₆, over 118 Å². The slab was cut from the bulk crystal, with 7 atomic layers and an H-capped back. The lowest 2 layers and their H are held. Of the surface before its modification: The p(2×2) buckling stands in for the real face's closely related c(4×2). The modified layer is the lowest, in r²SCAN+rVV10 in our DFT code, of those that learned potentials proposed after 15,684 trial structures. A plasma leaves a layer that is less ordered, and often thicker. Its lattice is r²SCAN+rVV10's, from our DFT code. Its free atoms were relaxed in r²SCAN in VASP, to a largest force of 0.04 eV/Å.", "threshold_in_r²SCAN": {"eV": 5.34, "between_eV": [5.089, 5.369], "found": "where the spare energy vanishes, by interpolation", "the_Br_leaves_just_above_it_as": "Br", "ratio_to_the_frozen_removal_energy": 1.47}, "the_kicked_atoms": {"about": "In r²SCAN, before the kick. Bonds are judged by distance, up to 1.25 times the covalent radii's sum, but none is counted between a compound's cations, and only one for an H on a non-metal. Bader's charges scatter by about 0.1 e between like atoms, and divide a bond between the host's own atoms unreliably.", "kicked_mass_Da": 79.9, "depth_of_the_Br_under_the_highest_atom_Å": 0.0, "bonds_to_the_rest_Å": {"Br–Si": [2.21]}, "Bader_charges_e": {"the_kicked_Br": -0.64, "mean_of_the_atoms_that_hold_it": {"Si": 1.9}}, "the_slab's_gap_on_these_k_points_eV": 1.79}, "frozen_removal_energy": {"about": "The energy to take the kicked atoms far away with every atom frozen, theirs and the slab's, as single points on the r²SCAN structure. The slab and the free atoms are each neutral, and each the lowest that a few starting spins led to. The other methods start from r²SCAN's electronic states, and only rVV10 has long-range dispersion. Nothing relaxes, so it's more than a desorption energy.", "eV": {"r²SCAN": 3.62, "r²SCAN+rVV10": 3.72, "PBEsol": 3.83, "RPBE": 3.24, "HSE06": 3.56}, "the_methods": "agree that it costs energy", "spread_eV": 0.58, "spread_%_of_r²SCAN's": 16.1, "moments_in_r²SCAN_μB": {"free Br": 1, "the slab that is left": 1.0}}, "trials_in_r²SCAN": [{"kick_eV": 4.326, "outcome": "the Br turned back", "after_fs": 307, "steps_calculated": 81, "highest_rise_Å": 2.0, "drift_of_the_total_energy_%_of_the_kick": 2.4}, {"kick_eV": 5.089, "outcome": "Br comes clear, but would fall back", "after_fs": 203, "steps_calculated": 56, "highest_rise_Å": 2.81, "kinetic_energy_along_the_normal_eV": 0.02, "binding_that_remains_eV": 0.34, "spare_eV": -0.36, "gained_by_changes_of_spin_state_eV": 0.03, "drift_of_the_total_energy_%_of_the_kick": 0.8}, {"kick_eV": 5.369, "outcome": "Br leaves", "after_fs": 170, "steps_calculated": 48, "highest_rise_Å": 3.12, "kinetic_energy_along_the_normal_eV": 0.34, "binding_that_remains_eV": 0.25, "spare_eV": 0.04, "gained_by_changes_of_spin_state_eV": 0.03, "drift_of_the_total_energy_%_of_the_kick": 0.9}], "the_slowest_flight_that_left": {"about": "In r²SCAN, after the kick of 5.369 eV. The rise, the kinetic energy and the pull are along the normal, for the centre of mass of the kicked atoms with any ligands that hung on them, less any that have broken away. Their moment is that within the PAW spheres, which hold only part of it.", "columns": ["fs", "rise_Å", "kinetic_energy_eV", "the_cell's_potential_energy_eV", "pull_back_eV_per_Å", "moment_μB"], "rows": [[15.6, 0.54, 4.46, 0.84, 2.41, 0.0], [33.2, 1.07, 3.16, 1.89, 2.35, 0.0], [50.58, 1.51, 2.19, 2.73, 2.06, 0.0], [78.3, 2.06, 1.19, 3.65, 1.6, 0.0], [110.1, 2.52, 0.62, 4.1, 0.89, 0.4], [157.79, 3.02, 0.36, 3.9, 0.24, 0.5]], "hardest_pull_eV_per_Å": 2.47, "at_a_rise_of_Å": 0.81, "as_Br_comes_clear": {"angle_from_the_normal_deg": 30, "kinetic_energy_of_its_sideways_motion_eV": 0.11, "kinetic_energy_of_the_slab_eV": 1.04, "largest_move_of_an_atom_of_the_slab_Å": 0.77}}, "least_energy_of_a_particle_that_could_give_the_kick": {"about": "By the kinematics of one elastic head-on collision, from the r²SCAN threshold. They hold only for one direct hit from behind the atom, as by an electron that has crossed a thin foil, and aren't thresholds for a plasma's ions.", "an_ion_eV": {"He": 29.4, "Ne": 8.29, "Ar": 6.01, "Kr": 5.34, "Xe": 5.68}, "an_electron_keV": 167.0}, "tests_of_the_method": {"The frozen removal energy in r²SCAN on a Γ-centred 3×3 mesh": {"eV": 3.62, "difference_eV": 0.0, "difference_%": 0.0}}, "structure": {"about": "In Å, with atoms counted from 0.", "cell": [[10.872, 0.0, 0.0], [0.0, 10.872, 0.0], [0.0, 0.0, 29.1]], "symbols": ["Si", "Si", "Si", "Si", "Si", "Si", "Si", "Si", "Si", "Si", "Si", "Si", "Si", "Si", "Si", "Si", "H", "H", "H", "H", "H", "H", "H", "H", "H", "H", "H", "H", "H", "H", "H", "H", "Si", "Si", "Si", "Si", "Si", "Si", "Si", "Si", "Si", "Si", "Si", "Si", "Si", "Si", "Si", "Si", "Si", "Si", "Si", "Si", "Si", "Si", "Si", "Si", "Si", "Si", "Si", "Si", "Si", "Si", "Si", "Si", "Si", "Si", "Si", "Si", "Si", "Si", "Si", "Br", "Br", "Br", "Br", "Br", "Br", "Br", "Br", "Br", "Br", "Br", "Br", "Br", "Si", "Br", "Br", "Br"], "positions": [[5.436, 5.436, 2.928], [8.154, 8.154, 2.928], [5.436, 0.0, 2.928], [8.154, 2.718, 2.928], [0.0, 5.436, 2.928], [2.718, 8.154, 2.928], [0.0, 0.0, 2.928], [2.718, 2.718, 2.928], [9.513, 6.795, 4.287], [1.359, 9.513, 4.287], [9.513, 1.359, 4.287], [1.359, 4.077, 4.287], [4.077, 6.795, 4.287], [6.795, 9.513, 4.287], [4.077, 1.359, 4.287], [6.795, 4.077, 4.287], [4.622, 4.638, 2.007], [6.25, 6.233, 2.007], [7.356, 7.339, 2.007], [8.951, 8.968, 2.007], [4.644, 10.056, 2.0], [6.227, 0.815, 2.0], [7.338, 1.927, 2.0], [8.969, 3.509, 2.0], [0.791, 6.251, 2.0], [10.08, 4.62, 2.0], [3.533, 8.945, 2.0], [1.903, 7.362, 2.0], [0.814, 0.798, 2.007], [10.057, 10.074, 2.007], [1.92, 1.904, 2.007], [3.515, 3.532, 2.007], [8.186, 5.413, 5.654], [0.021, 8.133, 5.665], [8.147, 0.007, 5.572], [10.867, 2.732, 5.691], [1.382, 6.77, 7.086], [4.029, 9.484, 7.12], [1.393, 1.332, 6.987], [4.019, 4.134, 6.873], [0.078, 5.444, 8.572], [2.708, 8.074, 8.572], [0.011, -0.049, 8.271], [2.757, 2.752, 8.265], [4.189, 6.636, 9.845], [6.862, 9.506, 9.599], [6.272, 3.575, 9.43], [2.932, 5.222, 11.309], [5.549, 8.182, 10.998], [-0.567, -2.149, 13.915], [3.544, 4.615, 13.615], [13.612, -0.031, 5.654], [5.424, 2.729, 5.616], [13.542, -5.388, 5.592], [16.293, -2.714, 5.691], [6.805, 1.348, 6.921], [9.541, 4.123, 7.12], [6.823, -4.11, 6.987], [9.486, -1.331, 6.903], [5.479, 0.018, 8.34], [8.136, 2.673, 8.338], [5.401, -5.475, 8.262], [8.202, -2.725, 8.27], [9.522, 1.294, 9.597], [12.388, 3.966, 9.845], [9.956, -3.509, 9.63], [11.663, -1.803, 9.633], [8.475, -0.318, 10.904], [10.843, 2.606, 10.997], [4.905, -7.612, 15.056], [10.131, -1.979, 11.472], [7.078, -7.222, 14.939], [7.024, 7.513, 12.543], [6.369, 4.289, 11.542], [7.358, 0.798, 12.473], [4.143, 6.572, 14.497], [1.432, 6.724, 12.066], [4.028, 9.384, 12.071], [1.591, 3.996, 14.492], [11.517, 1.123, 12.532], [1.456, -1.627, 14.663], [9.646, 4.126, 12.077], [-1.914, -0.809, 15.04], [4.289, -7.011, 17.097], [4.578, 1.881, 9.432], [4.543, 1.081, 14.936], [3.863, 1.788, 11.546], [-1.078, -4.174, 14.664]], "held_atoms": [0, 1, 2, 3, 4, 5, 6, 7, 8, 9, 10, 11, 12, 13, 14, 15, 16, 17, 18, 19, 20, 21, 22, 23, 24, 25, 26, 27, 28, 29, 30, 31], "kicked_atoms": [83], "direction_of_the_kick": [0, 0, 1], "moves_of_over_0.2_Å_by_the_end_of_the_trial_at_5.369_eV": {"Si 47": [0.1, -0.1, 0.27], "Si 50": [-0.2, 0.19, 0.39], "Si 69": [-0.18, 0.19, 0.48], "Br 71": [-0.18, 0.17, 0.71], "Br 75": [-0.01, 0.2, 0.34], "Br 78": [-0.21, 0.01, 0.34], "Br 83": [0.48, -0.46, 3.12], "Br 85": [-0.18, 0.19, 0.72]}}, "run_times": ["r²SCAN relaxation in VASP (88 atoms): 1,612 s on 32 vCPUs (Intel Xeon).", "single point in VASP (r²SCAN), 6 runs (87 to 88 atoms): 91 to 596 s each on 32 vCPUs (AMD EPYC, Intel Xeon).", "single points of a free atom or molecule in VASP, in several spin states (r²SCAN) (1 atoms): 54 s on 16 vCPUs (AMD EPYC).", "a leg of a r²SCAN trajectory in VASP, 5 runs (88 atoms): 1,287 to 4,656 s each on 32 vCPUs (AMD EPYC).", "single points in VASP (r²SCAN, r²SCAN+rVV10, PBEsol, RPBE), 2 runs (87 to 88 atoms): 211 to 362 s each on 32 vCPUs (AMD EPYC, Intel Xeon).", "single points of a free atom or molecule in VASP, in several spin states (r²SCAN, r²SCAN+rVV10, PBEsol, RPBE) (1 atoms): 83 s on 16 vCPUs (AMD EPYC).", "r²SCAN single point in VASP, with Bader's charges by critic2 (88 atoms): 154 s on 32 vCPUs (Intel Xeon).", "single points in VASP (r²SCAN, HSE06), 2 runs (87 to 88 atoms): 1,643 to 3,181 s each on 32 vCPUs (AMD EPYC).", "single points of a free atom or molecule in VASP, in several spin states (r²SCAN, HSE06) (1 atoms): 62 s on 16 vCPUs (Intel Xeon)."]}